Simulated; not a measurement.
{"formula": "MnFeB2", "space_group": "Pmn2_1", "property": "relaxed structure and formation energy", "method": {"name": "r²SCAN", "program": "dft", "known_error": "On magnetic metals in our tests, it missed measured formation enthalpies by 0.08 eV per atom and volumes by 2% on average. Its competing phases and elements may have used one too. Put on one zero, their energies agreed within 0.13 meV per atom in nine of ten, but about one magnetic run in fifty ended in another state."}, "notes": ["A learned potential took the relaxation's first steps, and DFT finished it. No distortion of lower symmetry was looked for, except any that an order of spins or orbitals brings, so the crystal may be unstable against one.", "The hull is built from a list of measured and predicted phases of these elements, in the same method. Most of those were relaxed by a learned potential and then loosely by DFT, which in a few left the potential's cell as it was.", "In our tests the cohesive energies of 22 transition metals missed by 0.4 eV per atom on average, and a compound carries its elements' errors in proportion.", "The states at the Fermi level are averaged over about 0.1 eV.", "A label such as B1 counts that element's sites, in the structure's order.", "r²SCAN puts the magnetic metals Cr, Fe and Co too low in energy beside many of their compounds, so one that has been made can seem unstable, most of all where that element is among its competing phases. In our tests, the formation energies of CoSb, Co₂P, Zr₂Co, HfCo₂, FeGe, FeSi and Cr₃Si lay about 0.1 to 0.2 eV per atom above measured ones, but those of Pt's alloys with Cr or Fe (CrPt₃, FePt, FePt₃ and Fe₃Pt) lay about as far below.", "r²SCAN can give a metal moments that are too large, or that the real one lacks, and can choose the wrong order."], "structure": {"cell": {"a": 2.935, "b": 5.494, "c": 4.088}, "sites": [["Mn", "2a", 0, 0.0756, 0], ["Fe", "2a", 0, 0.5716, 0.2569], ["B", "2a", 0, 0.2158, 0.495], ["B", "2a", 0, 0.7153, 0.7648]], "relaxed_in": "r²SCAN", "before_relaxation": {"source": "a calculated one from the Open Quantum Materials Database", "space_group": "Pmn2_1", "cell": {"a": 2.966, "b": 5.399, "c": 4.068}, "sites": [["Mn", "2a", 0, 0.0724, 0], ["Fe", "2a", 0, 0.5742, 0.2566], ["B", "2a", 0, 0.2177, 0.4945], ["B", "2a", 0, 0.7136, 0.7618]]}}, "values": {"formation_energy_eV_per_atom": -0.365, "energy_above_hull_meV_per_atom": 22, "cohesive_energy_eV_per_atom": 5.43, "band_gap_eV": 0.0, "states_at_fermi_level_per_eV_per_atom": 0.42, "unenhanced_sommerfeld_coefficient_mJ_per_K2_per_mol_of_atoms": 0.98, "density_g_per_cm3": 6.67, "volume_Å3_per_atom": 8.24, "magnetic_order": "ferromagnetic", "kind_of_order_is_decided_in_this_method": true, "net_moment_μB_per_formula_unit": 4.18, "dimensions_of_bonding": 3, "is_polar": true, "nearest_neighbours_Å": {"B–B": 1.78, "Fe–B": 2.15, "Mn–B": 2.16}, "neighbours": {"Mn": "7 B (2 at 2.16, 3 at 2.17 and 2 at 2.20 Å), 4 Fe (2 at 2.63, 1 at 2.92 and 1 at 2.96 Å) and 6 Mn (4 at 2.65 and 2 at 2.94 Å)", "Fe": "7 B at 2.15 to 2.22 Å, 4 Mn (2 at 2.63, 1 at 2.92 and 1 at 2.96 Å) and 6 Fe (4 at 2.64 and 2 at 2.94 Å)", "B1": "2 B at 1.78 Å (111° apart), 3 Fe (2 at 2.16 and 1 at 2.18 Å) and 4 Mn (3 at 2.17 and 1 at 2.20 Å)", "B2": "2 B at 1.78 Å (111° apart), 4 Fe (2 at 2.15, 1 at 2.16 and 1 at 2.22 Å) and 3 Mn (2 at 2.16 and 1 at 2.20 Å)"}, "lowest_mixture_of_other_formulas": [{"formula": "MnFe3B4", "space_group": "Pmm2", "share_of_atoms": 0.5, "formation_energy_eV_per_atom": -0.325, "structure_is_by_analogy": true}, {"formula": "Mn3FeB4", "space_group": "Pm", "share_of_atoms": 0.5, "formation_energy_eV_per_atom": -0.425, "structure_is_from": "OQMD"}], "energy_above_that_mixture_meV_per_atom": 9}, "measured": ["Measured on MnFeB2 (alloy, Pnma): saturation moment per atom 0.6816 μB (magnetometry)."], "notes_on_the_results": {"notes": ["The formation energy is relative to antiferromagnetic δ-Mn (lower in r²SCAN than its usual form), ferromagnetic bcc Fe and α-rhombohedral B.", "The crystal lies 22 meV per atom above another structure of this formula, one from our own calculations in space group Amm2. That structure has a formation energy of −0.387 eV per atom and 8.3 Å³ per atom, and is listed with 4 atoms in its primitive cell. On its own mesh of k-points, that structure's gap is zero in r²SCAN.", "The relaxed crystal is itself among the listed phases, one from OQMD."]}, "run_times": {"relaxation_and_ground_state": ["The learned potential PET-OMat, first guess at the structure, which DFT may not use (8 atoms): 8 s on 4 vCPUs (Intel Xeon).", "r²SCAN single point, 10 runs (8 atoms): from 10 s (144 k-points, spin-polarised) to 22 s (600 k-points, spin-polarised, light settings) on 4 vCPUs (AMD EPYC), summing to 3.0 min.", "r²SCAN single point, 19 runs (spin-polarised): from 8 s (16 atoms, 320 k-points, light settings) to 28 s (16 atoms, 648 k-points) on 16 vCPUs, summing to 3.8 min.", "r²SCAN relaxation, 3 runs (spin-polarised): from 18 s (8 atoms, 540 k-points, 7 steps) to 22 s (16 atoms, 280 k-points, 7 steps) on 16 vCPUs, summing to 61 s.", "r²SCAN single point with band energies (8 atoms, 1,296 k-points, bands at 525 k-points, spin-polarised): 26 s on 16 vCPUs (AMD EPYC).", "Together these used 97 vCPU-minutes."]}}